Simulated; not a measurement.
{"material": "amorphous Zr₆₁Ti₃₉ oxide", "nominal_atomic_percent": {"O": 66.67, "Ti": 13.0, "Zr": 20.33}, "how_its_cells_were_made": "The learned potential PET-MAD-S 1.6 cooled 6 melts of about 100 atoms (starting temperature 3600 to 4300 K) at 78 to 94 K/ps, with its pressure corrected to DFT's, to 45% of their starting temperature, and then to 300 K in a few ps. VASP, in r²SCAN+rVV10 without spin, then relaxed each glass's atoms and volume at 0 K. Springs kept the hot anions from pairing. So fast a quench leaves more disorder than a real glass has, and the composition may really crystallise or unmix.", "cells": 6, "density": {"method": "The volume that VASP's r²SCAN+rVV10 gave after the learned potential's quench.", "known_error": "It was 4% from the measured density (root mean square) in 45 oxide glasses and dense films.", "g_per_cm3": 4.99}, "thermal_conductivity": {"method": "Calculated by the harmonic theory of Allen and Feldman, in r²SCAN+rVV10 without spin, by our plane-wave PAW DFT code. That relaxed each cell's atoms again at its volume, to 0.003 eV/Å, and found its force constants by perturbation theory, at 500 eV and Γ. They were interpolated to 4×4×4 wavevectors, with the long-ranged forces of the Born charges. A mode's diffusivity sums its couplings to the others by the heat flux, and we gave that sum's delta function a Gaussian's standard deviation of 1.2 meV, which is four spacings of the lower half of the modes. The modes have Bose–Einstein statistics, and the structure is frozen at every temperature. Anharmonicity, the long free paths of sound waves, any electrons' heat and a film's interfaces are left out.", "known_error": "It usually reads low, and it failed its check on films. For about 55 bulk oxide glasses at room temperature, it gave a median 0.8 of the measured value, and 0.65 to 1.1 for eight in ten. About a quarter of those were measured as diffusivities, which we multiplied by our own heat capacities. For 19 oxide and nitride films the median was 0.8 too, but that range was 0.5 to 1.6, and it predicted the changes between one laboratory's films no better than assuming none. In–Zn and In–Ga–Zn oxides read 0.45 to 0.75, and no oxide of Hf or Zr could be checked. Other temperatures are nearly unchecked, and the cold values can be much lower still, as Si₃N₄'s was at 100 K.", "numerical_tests": "In tests on three to fourteen oxide cells each, other k-points, a higher cutoff or HSE06 moved the value at 300 K by under 2%. Twice the atoms moved Al₂O₃'s by 2%, and SiO₂'s by −1 ± 8%. VASP's force constants, with our own sum, agreed within 3% in two cells.", "at_300_k_w_per_m_k": 1.09, "its_standard_error_over_the_cells": 0.02, "by_cell_at_300_k_w_per_m_k": {"1": 1.06, "2": 1.13, "3": 1.07, "4": 1.01, "5": 1.14, "6": 1.12}, "thermal_diffusivity_at_300_k_mm2_per_s": 0.417, "by_temperature_w_per_m_k": {"100 K": 0.49, "150 K": 0.72, "200 K": 0.887, "250 K": 1.01, "300 K": 1.09, "400 K": 1.19, "500 K": 1.25, "600 K": 1.28}}, "minimum_thermal_conductivity": {"method": "Cahill and Pohl's formula, for comparison, with the speeds of sound from Voigt's averages of VASP's r²SCAN+rVV10 elastic constants. For those a learned potential proposed how the ions follow a strain.", "known_error": "For about 75 oxides and nitrides, the value at 300 K was a median 1.0 times the measured one, and 0.7 to 1.6 for eight in ten. Such cells' Young's moduli average about a fifth under the measured ones, so the speeds are probably a tenth low.", "longitudinal_and_transverse_speeds_km_per_s": [6.38, 3.3], "at_300_k_w_per_m_k": 1.2, "at_high_temperature_w_per_m_k": 1.4}, "thermodynamics": {"method": "Our harmonic sums over the same r²SCAN+rVV10 modes of our DFT code, at constant volume.", "known_error": "They weren't checked against measurements. They leave out anharmonicity, expansion, the glass transition and the configurational entropy.", "heat_capacity_j_per_g_k": {"100 K": 0.191, "150 K": 0.309, "200 K": 0.403, "250 K": 0.473, "300 K": 0.524, "400 K": 0.588, "500 K": 0.625, "600 K": 0.647}, "vibrational_entropy_at_300_k_j_per_k_and_mole_of_atoms": 17.8, "zero_point_energy_mev_per_atom": 71.2}, "vibrations": {"method": "Our sums over the same harmonic r²SCAN+rVV10 modes and Allen–Feldman diffusivities of our DFT code, with the cells pooled. A participation ratio is 1 where all atoms share a mode's energy equally.", "known_error": "They weren't checked against measurements. In four cells of various glasses, VASP's wavenumbers agreed within about 5 cm⁻¹ (root mean square). So small a cell describes the lowest band poorly, and overstates a localised mode's participation ratio.", "columns": ["per cent of the modes", "their mean diffusivity in mm²/s", "per cent of the conductivity at 300 K", "their mean participation ratio at Γ", "per cent of the infrared intensity at Γ, by the Born charges of every cell"], "by_wavenumber_per_cm": {"0 to 50": [0.9, 1.324, 3.8, 0.14, 0.1], "50 to 100": [4.3, 0.684, 9.4, 0.26, 0.8], "100 to 150": [7.8, 0.537, 13.0, 0.32, 1.7], "150 to 200": [8.9, 0.483, 13.0, 0.38, 3.8], "200 to 250": [8.7, 0.446, 11.4, 0.44, 7.4], "250 to 300": [9.0, 0.4, 10.0, 0.47, 10.6], "300 to 350": [8.7, 0.379, 8.8, 0.47, 13.2], "350 to 400": [8.3, 0.35, 7.2, 0.45, 13.4], "400 to 450": [7.9, 0.331, 6.0, 0.43, 10.1], "450 to 500": [7.6, 0.312, 5.0, 0.4, 11.0], "500 to 550": [6.7, 0.293, 3.8, 0.36, 7.9], "550 to 600": [5.5, 0.284, 2.8, 0.32, 5.8], "600 to 650": [4.0, 0.28, 1.8, 0.3, 5.1], "650 to 700": [2.8, 0.279, 1.1, 0.31, 2.9], "700 to 750": [3.3, 0.303, 1.3, 0.29, 1.9], "750 to 800": [2.8, 0.297, 1.0, 0.23, 1.9], "800 to 850": [1.8, 0.241, 0.4, 0.14, 1.6], "850 to 900": [1.0, 0.196, 0.2, 0.07, 0.9]}}, "dielectric_response": {"method": "Perturbation theory in r²SCAN+rVV10 by our DFT code, on a shifted 2×2×2 mesh, with the ions' part from the harmonic modes at Γ. One soft mode can dominate that part in a cell, so these are medians over every cell.", "known_error": "These weren't themselves checked against measurements. In 356 oxide cells both constants were a median 2% above those of a method in VASP, whose static constant erred by about 25% against measured oxides. That one was 1.6 to 1.8 times too high for five of nine films with much La or Zr, and only 0.4 to 0.6 of the four highest measured constants, those of Nb₂O₅, SrTa₂O₆, LaLuO₃ and a bismuth borate.", "electronic_dielectric_constant": 5.16, "static_dielectric_constant": 26.6, "mean_born_charges_e": {"O": -2.61, "Ti": 5.06, "Zr": 5.39}}, "run_times": ["r²SCAN+rVV10 relaxation, perturbation theory with a field and Allen–Feldman sums in our DFT code, 6 runs (99 to 102 atoms): 488 to 609 s each on 16 vCPUs (AMD EPYC)."]}